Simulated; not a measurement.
{"formula": "Y3MnO7", "space_group": "C222_1", "property": "relaxed structure and formation energy", "method": {"name": "r²SCAN+U (U = 1.7 eV on Mn)", "program": "dft", "known_error": "On oxides and halides with a U in our tests, it missed measured formation enthalpies by 0.03 eV per atom and volumes by 1% on average. Its competing phases and elements may have used one too. Put on one zero, their energies agreed within 0.13 meV per atom in nine of ten, but about one magnetic run in fifty ended in another state."}, "notes": ["A learned potential took the relaxation's first steps, and DFT finished it. No distortion of lower symmetry was looked for, except any that an order of spins or orbitals brings, so the crystal may be unstable against one.", "The hull is built from a list of measured and predicted phases of these elements, in the same method. Most of those were relaxed by a learned potential and then loosely by DFT, which in a few left the potential's cell as it was.", "The energies of the metals with a U, and of O₂, F₂ and Cl₂, each have a shift that is fitted to measured formation enthalpies.", "A label such as Y1 counts that element's sites, in the structure's order.", "The formation energy is relative to hcp Y (ferromagnetic in r²SCAN, unlike the real metal; the moments lower that metal by about 40 meV per Y atom), Mn's fitted energy and O₂'s fitted energy.", "In our tests on oxides, the gap in r²SCAN with a U missed measured ones by 0.5 eV on average, and was about as often too wide as too narrow.", "r²SCAN+U can choose the wrong magnetic order, or give one to a crystal that really has none."], "caution": "Some of these results are doubtful; see the notes after them.", "structure": {"cell": {"a": 7.492, "b": 10.093, "c": 7.325}, "sites": [["Y", "4a", 0.0325, 0, 0], ["Y", "8c", 0.2286, 0.2727, 0.7555], ["Mn", "4a", 0.488, 0, 0], ["O", "4b", 0, 0.1347, 0.25], ["O", "4b", 0, 0.5637, 0.25], ["O", "4b", 0, 0.8623, 0.25], ["O", "8c", 0.1897, 0.3884, 0.0324], ["O", "8c", 0.1991, 0.3751, 0.4752]], "relaxed_in": "r²SCAN+U (U = 1.7 eV on Mn)", "before_relaxation": {"source": "a calculated one from the Alexandria database", "space_group": "C222_1", "cell": {"a": 7.462, "b": 10.413, "c": 7.368}, "sites": [["Y", "4a", 0.0316, 0, 0], ["Y", "8c", 0.2321, 0.2716, 0.7557], ["Mn", "4a", 0.4949, 0, 0], ["O", "4b", 0, 0.1308, 0.25], ["O", "4b", 0, 0.5674, 0.25], ["O", "4b", 0, 0.8641, 0.25], ["O", "8c", 0.1877, 0.3791, 0.0346], ["O", "8c", 0.1996, 0.377, 0.4745]]}}, "values": {"formation_energy_eV_per_atom": -3.178, "energy_above_hull_meV_per_atom": 83, "band_gap_eV": 0.42, "gap_is_direct": false, "least_direct_gap_eV": 0.48, "density_g_per_cm3": 5.2, "volume_Å3_per_atom": 12.59, "magnetic_order": "ferromagnetic", "kind_of_order_is_decided_in_this_method": false, "net_moment_μB_per_formula_unit": 4.0, "dimensions_of_bonding": 3, "is_polar": false, "nearest_neighbours_Å": {"Mn–O": 1.89, "Y–O": 2.19}, "neighbours": {"Y1": "8 O (6 at 2.29 to 2.38 and 2 at 2.82 Å) [distorted YO₈ cube]", "Y2": "7 O at 2.19 to 2.38 Å", "Mn": "6 O (2 at 1.89, 2 at 1.90 and 2 at 1.94 Å) [MnO₆ octahedron, angles 75 to 100°]", "O1 and O3": "4 Y at 2.19 to 2.31 Å", "O2": "2 Mn at 1.94 Å (141° apart) and 2 Y at 2.38 Å", "O4": "1 Mn at 1.90 Å and 3 Y (1 at 2.36, 1 at 2.38 and 1 at 2.82 Å)", "O5": "1 Mn at 1.89 Å and 3 Y (1 at 2.26, 1 at 2.31 and 1 at 2.38 Å)"}, "shortest_distances_of_other_pairs_Å": {"Y–Mn": 3.38, "Y–Y": 3.43, "Mn–Mn": 3.67}, "lowest_mixture_of_other_formulas": [{"formula": "Y2Mn2O7", "space_group": "Fd-3m", "share_of_atoms": 0.5, "formation_energy_eV_per_atom": -2.906, "structure_is_from": "the Materials Project"}, {"formula": "Y2O2(O2)", "space_group": "C2/m", "share_of_atoms": 0.273, "formation_energy_eV_per_atom": -3.329, "structure_is_by_analogy": true}, {"formula": "Y2O3", "space_group": "Ia-3", "share_of_atoms": 0.227, "formation_energy_eV_per_atom": -3.96, "structure_is_from": "the Materials Project"}], "energy_above_that_mixture_meV_per_atom": 83}, "notes_on_the_results": {"notes": ["Another state ties with parallel spins, which are shown by convention.", "Through its 8 O, Y1 shares edges with 10 Y and 2 Mn. Through its 7 O, Y2 shares edges with 7 Y and 2 Mn, and corners with 1 Y and 2 Mn. Through its 6 O, Mn shares edges with 6 Y, and corners with 4 Y and 2 Mn (Mn–O–Mn 141°).", "Another structure of this formula, one from Alexandria in space group C222_1 too, with much the same sites, lies 8 meV per atom above the crystal.", "The magnetic order is undecided, since the lowest states are too close to rank with confidence.", "The gap depends on the order: in r²SCAN+U and on the same k-points, another state, with opposed spins and no net moment, has a gap that is 0.22 eV wider.", "Occupations of the d shells' natural orbitals, out of 1 for each spin, with U = 1.7 eV on Mn: Mn, majority 0.99 × 3, 0.48 × 2 and minority 0.33, 0.31, 0.13, 0.12, 0.11.", "The electrons with a U may settle in several states, and this is the lowest that a search found in this cell.", "The band gap runs from the top of the valence bands at a point near k = (0, 0.38, 0) in the majority spin to the bottom of the conduction bands at the zone-boundary point k = (0, 1, 0) in the other. The least direct gap within one spin lies at the zone-boundary point k = (0, 1, 0). Here k is in the reciprocal axes of the conventional cell."]}, "run_times": {"relaxation_and_ground_state": ["The learned potential PET-OMat, first guess at the structure, which DFT may not use (22 atoms): 8 s on 4 vCPUs (AMD EPYC).", "r²SCAN+U single point, 14 runs (22 atoms): from 10 s (3×3×3 k-mesh, spin-polarised, light settings) to 2.9 min (192 k-points, spin-polarised) on 4 vCPUs, summing to 10 min.", "r²SCAN+U single point, 17 runs (spin-polarised): from 22 s (22 atoms, 108 k-points, light settings) to 2.2 min (44 atoms, 90 k-points, light settings) on 16 vCPUs (AMD EPYC), summing to 14 min.", "r²SCAN+U search for the lowest filling of the orbitals, 2 runs (22 atoms, 8 k-points, spin-polarised, light settings): 13 to 32 s each on 4 vCPUs (Intel Xeon 6975P-C).", "r²SCAN+U relaxation (22 atoms, 144 k-points, spin-polarised, 9 steps): 2.0 min on 4 vCPUs (Intel Xeon 6975P-C).", "r²SCAN+U single point with band energies, 2 runs (22 atoms, 144 k-points, spin-polarised): 74 s (bands at 27 k-points) and 3.0 min (bands at 103 k-points) on 4 vCPUs.", "Together these used 4.9 vCPU-hours."]}}